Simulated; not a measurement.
{"formula": "Ba2Au7In", "space_group": "P-4m2", "property": "optical response and colour of a metal", "method": {"name": "r²SCAN", "program": "dft", "known_error": "In our tests on 21 metals, its reflectance near 633 nm missed the measured one by 4 percentage points in the median, but by 19 to 28 in copper, TiN and AuAl₂, and in an earlier test by 38 in VN."}, "notes": ["The spectrum is that of independent particles, without local fields or spin–orbit coupling. The free electrons' damping isn't calculated, but taken as 0.1 eV. The transitions between bands are smeared by 0.1 eV, and their lifetimes, which would smooth peaks and dips, are left out.", "A reflectance is a flat surface's at normal incidence, and the colour is that of its mirror reflection in daylight. They and ε are means over polarisations. The film is free-standing and has that mean ε, and the sunlight is AM1.5G. The sphere is far smaller than the wavelength, and a value for a range is a mean over photon energy.", "r²SCAN puts the filled d bands of Au too high, so any transitions from them begin too low, in a true metal by some tenths of an eV.", "The lowest plasmon is taken as the first energy at which ε₁ rises through zero with an ε₂ under 2, or under 5 if that zero is sharp."], "values": {"unscreened_plasma_energy_of_free_electrons_eV": 4.2, "least_unscreened_plasma_energy_over_polarisations_eV": 3.83, "polarisation_of_plasmon_and_onset": "across c", "lowest_plasmon_eV": null, "interband_onset_eV": null, "reflectance_percent": {"450 nm": 45, "550 nm": 55, "633 nm": 62, "650 nm": 64}, "permittivity_at_633_nm": {"ε1": -8.1, "ε2": 11}, "interband_ε2": {"0.5 eV": 55, "0.75 eV": 41, "1 eV": 35, "1.25 eV": 27, "1.5 eV": 20, "2 eV": 10, "3 eV": 7.2, "5 eV": 5.6}, "plasmonic_quality_−ε1/ε2_at_633_nm": 0.74, "colour_CIELAB": {"L*": 79, "a*": 2, "b*": 10, "C*": 10}, "sunlight_absorbed_by_an_opaque_piece_percent": 38, "daylight_through_a_10_nm_film_percent": 40, "width_of_hyperbolic_range_eV": 0.0, "absorption_of_a_small_sphere_in_water_um2_per_um3": {"400 to 700 nm": 29, "700 to 1350 nm": 5.5}, "mean_interband_ε2_from_800_to_2500_nm": 34}, "structure": {"cell": {"a": 4.552, "c": 11.951}, "sites": [["Ba", "2g", 0, 0.5, 0.2357], ["Au", "1a", 0, 0, 0], ["Au", "1b", 0.5, 0.5, 0], ["Au", "1c", 0.5, 0.5, 0.5], ["Au", "2g", 0, 0.5, 0.6381], ["Au", "2g", 0, 0.5, 0.8634], ["In", "1d", 0, 0, 0.5]], "relaxed_in": "r²SCAN", "starting_structure": "a calculated one from the Alexandria database"}, "ground_state": {"method": "r²SCAN", "program": "dft", "energy_above_hull_meV_per_atom": 36, "magnetic_order": "none"}, "notes_on_the_results": {"notes": ["The free electrons' plasma energy is 4.20 eV (4.4 across c and 3.8 along c). The plasmon is given for light polarised across c, where the crystal conducts best. That polarisation's ε₁ first rises through zero at 7.63 eV, but with an ε₂ of 2.4 that is too damped to count as a plasmon. With such a loss a zero counts only if its width is under a fifth of its energy, and this one's width is more than that energy. That polarisation has no plasmon up to 21 eV.", "For light polarised across c, the ε₂ of the transitions between bands is already over 1 at 0.3 eV, the lowest energy that is looked at, so no onset is given.", "At 633 nm, depending on the polarisation, it reflects 60% across c and 68% along c, a contrast of 8 points.", "The absorption of a small sphere of it in water has no strong, clear peak between 0.5 and 5 eV, but rises to 71 μm² per μm³ by 5 eV. The sphere's plasmon needs ε₁ near −3.5 and a small ε₂.", "From 3.29 eV to 4.70 eV, ε₁ is negative for one polarisation and positive for another, and that is the widest of several such stretches. But to count as hyperbolic it has to be larger in size than ε₂ in both, and no such range is 0.05 eV wide. Within that stretch it comes nearest at 3.90 eV, where ε is −1.6 + 5.8i across c and 1.5 + 5.5i along c."]}, "run_times": {"this_property": ["r²SCAN single point with independent-particle optics (10 atoms, 256 k-points, 128-point k-mesh for the optics, 166 bands, k·p interpolation between the k-points): 3.6 min on 4 vCPUs (Intel Xeon)."]}}